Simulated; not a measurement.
{"formula": "VFeB4", "space_group": "P6/mmm", "property": "Bader charges", "method": {"name": "r²SCAN, with Bader's analysis of the density", "program": "our DFT code", "known_error": "In our tests on over 100 crystals, our DFT code's and VASP's mean charges of an element differed by 0.01 e in the median, and by about 0.3 e at most, in perchlorates, where our DFT code's match a calculation with all the electrons."}, "notes": ["A Bader charge is not an oxidation state: in a salt it's usually smaller, and in an alloy it also counts how the atoms share the space.", "Our own script averages the atoms' charges, and gives any maximum of the density on a bond between two like atoms of a non-metal or metalloid to those atoms.", "Electrons between the atoms, as in an electride, count as an atom's unless the density has a maximum there.", "The remaining notes are on the crystal's structure and ground state.", "r²SCAN puts the magnetic metals Cr, Fe and Co too low in energy beside many of their compounds, so one that has been made can seem unstable, most of all where that element is among its competing phases.", "r²SCAN can give a metal moments that are too large, or that the real one lacks, and can choose the wrong order."], "caution": "The crystal's structure or ground state is in some doubt; see the notes after the results.", "values": {"mean_charges_e": {"V": 1.35, "Fe": 0.78, "B": -0.53}, "mean_basin_volumes_Å3": {"V": 7.9, "Fe": 8.4, "B": 7.4}}, "structure": {"cell": {"a": 2.987, "c": 5.953}, "sites": [["V", "1a", 0, 0, 0], ["Fe", "1b", 0, 0, 0.5], ["B", "4h", "1/3", "2/3", 0.2519]], "relaxed_in": "r²SCAN", "starting_structure": "a calculated one from the Open Quantum Materials Database"}, "ground_state": {"method": "r²SCAN", "program": "our DFT code", "energy_above_hull_meV_per_atom": 96, "magnetic_order": "antiferromagnetic"}, "notes_on_the_results": {"notes": ["The remaining notes are on the crystal's structure and ground state.", "A non-collinear magnetic order, of which none was calculated, is likely to be lower.", "In its magnetic order, a distortion strains the crystal by up to 0.6% and shifts atoms by up to 0.07 Å, which is averaged out in the structure that is given."]}, "run_times": {"this_property": ["Our DFT code, r²SCAN single point with Bader charges (24 atoms, 504 k-points, spin-polarised): 58 s on 16 vCPUs (AMD EPYC)."]}}